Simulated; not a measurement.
{"formula": "NaAgRhF6", "space_group": "P4_2nm", "property": "plasma frequency and Fermi velocity", "method": {"name": "r²SCAN", "program": "The DFT code and BoltzTraP2 26.3.1", "known_error": "In our tests on 28 metals, its plasma frequencies missed the measured ones by 13% in the median and were mostly too high, most of all in the magnets Fe and FeSn, at 1.7 and 2.6 times the measured."}, "notes": ["BoltzTraP2 interpolated the bands from 525 irreducible k-points. The sums over the Fermi surface are at 300 K, without spin–orbit coupling. The plasma frequency is Drude's, unscreened. All electrons are taken to have one mean free path λ, which isn't calculated. Correlations that make electrons heavier are left out.", "These are the figures of the magnetic order that is given, and can change much with that order.", "The remaining notes are on the crystal's structure and ground state.", "Without a U, r²SCAN can turn an insulating oxide or halide with moments into a metal.", "r²SCAN can give a metal moments that are too large, or that the real one lacks, and can choose the wrong order."], "caution": "The crystal's structure or ground state is in some doubt; see the notes after the results.", "values": {"plasma_frequency_eV": 0.49, "rms_fermi_velocity_1e5_m_per_s": 0.66, "resistivity_times_mean_free_path_1e-16_ohm_m2": 168, "lowest_plasma_frequency_eV": 0.46, "highest_plasma_frequency_eV": 0.5, "resistivity_times_mean_free_path_along_best_axis_1e-16_ohm_m2": 142, "resistivity_times_mean_free_path_along_worst_axis_1e-16_ohm_m2": 267, "spin_polarisation_of_current_percent": -100}, "structure": {"cell": {"a": 4.986, "c": 10.178}, "sites": [["Na", "2a", 0, 0, 0], ["Ag", "2a", 0, 0, 0.3268], ["Rh", "2a", 0, 0, 0.6664], ["F", "4c", 0.1819, 0.1819, 0.8114], ["F", "4c", 0.184, 0.184, 0.5248], ["F", "4c", 0.2261, 0.2261, 0.1607]], "relaxed_in": "r²SCAN", "starting_structure": "a calculated one from the Alexandria database"}, "ground_state": {"method": "r²SCAN", "program": "dft", "energy_above_hull_meV_per_atom": 0, "magnetic_order": "ferromagnetic"}, "notes_on_the_results": {"notes": ["The plasma frequency is 0.50 eV in the ab plane and 0.46 along c, with a root mean square of 0.49.", "The resistivity times λ is 142 × 10⁻¹⁶ Ω m² in the ab plane and 267 along c, with a harmonic mean of 168.", "The mean plasma frequency is 0.00 eV for the majority spin and 0.49 eV for the minority spin, which add in squares. In these sums the two spins have 0.00 and 0.29 states per eV and atom. With one relaxation time, the current's spin polarisation is 100%, in favour of the minority spin.", "The remaining notes are on the crystal's structure and ground state.", "The ground state leaves out spin–orbit coupling, which is strong on Rh, and can change or remove the moments, and with them the order and any gap."]}, "run_times": {"this_property": ["r²SCAN single point with band energies, 8 runs (18 atoms, 400 k-points, spin-polarised): from 51 s (bands at 320 k-points) to 2.3 min (bands at 262 k-points) on 16 vCPUs, summing to 11 min.", "BoltzTraP2, band interpolation and Boltzmann transport, 4 runs (18 atoms, 11 bands): from 5 s (40 irreducible k-points) to 7 s (525 irreducible k-points) on 4 vCPUs (AMD EPYC), summing to 22 s.", "Together these used 3.0 vCPU-hours."]}}